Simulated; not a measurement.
{"formula": "Mg3Sb2", "space_group": "P-3m1", "property": "the gap and the moments in a hybrid functional", "method": {"name": "a hybrid functional, starting from the crystal as relaxed in r²SCAN+rVV10", "program": "dft", "settings": {"hybrid": "r2SCAN0"}, "run_in": "r²SCAN0", "as_run": ["The DFT code calculated the crystal as relaxed in r²SCAN+rVV10, with no atom moved, in r²SCAN0, which has 25% exact exchange at every range, with the rest of exchange and correlation from r²SCAN."], "in_general": "Bands and any moments are made self-consistent in the hybrid from the ground state's magnetic order, with atoms held and without spin–orbit coupling. The less a crystal screens, the more exact exchange it needs. In our tests against 125 nonmagnetic solids' measured gaps, HSE06 was mostly nearer where PBE0 gave under 5 eV, which averaged 0.5 too wide. PBE0 was nearer above. Beyond 6.5 eV both fell short. The DFT code gives the levels and the moments, and our own scripts find the band edges among them."}, "notes": ["The DFT code calculated the crystal as relaxed in r²SCAN+rVV10, with no atom moved, in r²SCAN0, which has 25% exact exchange at every range, with the rest of exchange and correlation from r²SCAN."], "values": {"band_gap_by_r²SCAN0_in_eV": 1.48}, "structure": {"cell": {"a": 4.554, "c": 7.216}, "sites": [["Mg", "1a", 0, 0, 0], ["Mg", "2d", "1/3", "2/3", 0.3666], ["Sb", "2d", "1/3", "2/3", 0.7721]], "relaxed_in": "r²SCAN+rVV10", "starting_structure": "a measured one from the Crystallography Open Database"}, "notes_on_the_results": {"notes": ["Band gap (r²SCAN0): 1.48 eV, indirect, from Γ to K. The least direct gap is 2.77 eV, at Γ. r²SCAN+rVV10's own gap is 0.56 eV, and its least direct gap is 1.76 eV."]}, "run_times": {"this_calculation": ["r²SCAN0 single point (5 atoms, 144 k-points): 9 s on 16 vCPUs (AMD EPYC).", "r²SCAN0 single point with band energies (5 atoms, 144 k-points, bands at 2 k-points): 15 s on 16 vCPUs (AMD EPYC).", "Together these used 6.4 vCPU-minutes."]}}